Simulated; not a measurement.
{"formula": "CsCdInTe3", "space_group": "C2/c", "property": "the gap and the moments in a hybrid functional", "method": {"name": "a hybrid functional, starting from the crystal as relaxed in r²SCAN+rVV10", "program": "dft", "settings": {"hybrid": "B3LYP"}, "run_in": "B3LYP", "as_run": ["The DFT code calculated the crystal as relaxed in r²SCAN+rVV10, with no atom moved, in B3LYP, which has 20% exact exchange at every range, with parameters fitted to molecules."], "in_general": "Bands and any moments are made self-consistent in the hybrid from the ground state's magnetic order, with atoms held and without spin–orbit coupling. The less a crystal screens, the more exact exchange it needs. In our tests against 125 nonmagnetic solids' measured gaps, HSE06 was mostly nearer where PBE0 gave under 5 eV, which averaged 0.5 too wide. PBE0 was nearer above. Beyond 6.5 eV both fell short. The DFT code gives the levels and the moments, and our own scripts find the band edges among them.", "caveats": ["Spin–orbit coupling, which is left out, may narrow this gap. In our tests on 257 tellurides, pooled over methods from PBE and r²SCAN to hybrids and G₀W₀, it took 0.2 eV off the gap in the median, and up to 0.6."]}, "notes": ["The DFT code calculated the crystal as relaxed in r²SCAN+rVV10, with no atom moved, in B3LYP, which has 20% exact exchange at every range, with parameters fitted to molecules."], "values": {"band_gap_by_B3LYP_in_eV": 2.4}, "structure": {"cell": {"a": 12.591, "b": 12.591, "c": 24.51, "beta": 97.37}, "sites": [["Cs", "8f", 0.0814, 0.312, 0.0769], ["Cs", "8f", 0.1679, 0.0628, 0.4232], ["Cd", "4e", 0, 0.4394, 0.25], ["Cd", "4e", 0, 0.9353, 0.25], ["Cd", "8f", 0.2479, 0.3126, 0.75], ["In", "8f", 0.0321, 0.3127, 0.8785], ["In", "8f", 0.2181, 0.0626, 0.6218], ["Te", "8f", 0.0753, 0.1877, 0.5509], ["Te", "8f", 0.097, 0.0727, 0.1792], ["Te", "8f", 0.1179, 0.4482, 0.6791], ["Te", "8f", 0.1324, 0.3021, 0.3208], ["Te", "8f", 0.1532, 0.1771, 0.8209], ["Te", "8f", 0.1746, 0.4376, 0.9492]], "relaxed_in": "r²SCAN+rVV10", "starting_structure": "a measured one from the Crystallography Open Database"}, "notes_on_the_results": {"notes": ["Band gap (B3LYP): 2.40 eV, direct, at Γ. Spin–orbit coupling, which is left out, may narrow this gap. In our tests on 257 tellurides, pooled over methods from PBE and r²SCAN to hybrids and G₀W₀, it took 0.2 eV off the gap in the median, and up to 0.6. r²SCAN+rVV10's own gap is 1.73 eV, and direct."]}, "run_times": {"this_calculation": ["B3LYP single point (48 atoms, 4 k-points): 55 s on 32 vCPUs (AMD EPYC)."]}}